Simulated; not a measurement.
{"formula": "Mg3Nb2O8", "space_group": "Cmce", "property": "point defect", "of": {"defect": "interstitial H"}, "method": {"name": "HSE06 supercell at one k-point, with the atoms held where r²SCAN left them after a search in PBEsol, and corrected for its size", "program": "VASP 6.6.1, with our DFT code for the band gap and the permittivities, and pydefect 0.10.1 for the correction"}, "notes": ["Charges from +1 to −1 were calculated, in a supercell of 78 atoms whose images lie 10.5 Å apart. There, at one mean-value k-point, away from Γ, VASP relaxed eleven defect structures with PBEsol, and then, with r²SCAN, the best at each charge that the defect held. A relaxation stops, often at its first step in the second functional, once it is predicted to gain under 4 meV more in the first or 8 meV in the second, and that gain is counted. One that runs out of steps may have up to 50 meV left. The size correction (after Kumagai and Oba) uses a static permittivity of 8.1 to 9.1 by axis.", "Only its likeliest places were calculated, so a lower one may have been missed. Only the nearest neighbours are listed, so longer bonds may be left out.", "In such a compound of Nb, HSE06's gap may be too wide as well as too narrow, and the levels' depths err with it.", "The remaining notes are on the crystal's structure and ground state.", "In a wide-gap oxide of Ti, V, Nb, Ta, Mo or W, the gap in r²SCAN is typically 0 to 15% below the measured edge of absorption, by our tests."], "values": {"host_band_gap_eV": 6.11, "stable_charges": [1, -1], "transition_levels": [{"charges": "+1/-1", "above_valence_band_eV": 4.6, "below_conduction_band_eV": 1.51}]}, "structure": {"cell": {"a": 6.124, "b": 11.861, "c": 8.574}, "sites": [["Mg", "4a", 0, 0, 0], ["Mg", "8e", 0.25, 0.1305, 0.25], ["Nb", "8f", 0, 0.1246, 0.6176], ["O", "8f", 0, 0.0012, 0.2423], ["O", "8f", 0, 0.2434, 0.2322], ["O", "16g", 0.2418, 0.1162, 0.4917]], "relaxed_in": "r²SCAN", "starting_structure": "a guess, made by putting other elements into another crystal's structure, and relaxing or resizing it with learned potentials"}, "ground_state": {"method": "r²SCAN", "program": "our DFT code", "energy_above_hull_meV_per_atom": 46, "magnetic_order": "none"}, "notes_on_the_results": {"notes": ["VASP then ran HSE06 on four of the defect's structures and on the perfect cell, with the atoms held. Those are the states that were stable in r²SCAN or might become so, and the hybrid hasn't tested any other charge. The valence-band top is the perfect cell's highest level, moved by r²SCAN's step from its k-point to the true top, and the gap of 6.1 eV is HSE06's by our DFT code.", "As the Fermi level rises through the gap, the defect's charge goes from +1 to −1. (+1/−1) lies 4.60 eV above the valence-band top and 1.51 eV below the conduction-band bottom. It takes more than one electron at once (negative U), and there the charge 0 lies 0.18 eV higher.", "Counting from the valence-band top, the study from r²SCAN's energies, in the same gap, has (+1/0) at 4.49 eV; (0/−1) at 4.55 eV. That study's energy at a charge of 0 isn't plain r²SCAN's, whose self-interaction tends to spread a carrier. The trapped electron's energy is taken from its orbital, as calculated in the same structure without that carrier.", "At a charge of +1, it has 1 O at 0.96 Å, and one Nb atom has moved 1.4 Å away from it. At a charge of −1, it has 2 Nb at 1.82 Å.", "With self-interaction taken out, the study in r²SCAN traps an electron 1.62 eV from the conduction-band bottom, at a charge of 0. Methods can differ by half an eV or more on such a carrier, even on one structure."], "on_the_method": {"known_error": "This sort of defect wasn't checked systematically, but donors' levels deeper than 0.1 eV were 0.3 eV from measured ones on average, and anion vacancies' 0.5 eV."}}, "run_times": {"this_property": ["Our DFT code, r²SCAN single point (26 atoms, 45 k-points): 11 s on 4 vCPUs (Intel Xeon).", "Our DFT code, HSE06 single point with band energies (26 atoms, 3×3×3 k-mesh, bands at 4 k-points): 2.0 min on 16 vCPUs (Intel Xeon).", "Our DFT code, r²SCAN single point with band energies (26 atoms, 90 k-points, bands at 4 k-points): 23 s on 4 vCPUs (Intel Xeon).", "Our DFT code, r²SCAN DFPT Γ-point phonons, permittivity and Born charges with their ground state (26 atoms, 45 k-points, further k-points of its own for the field's response): 55 s on 16 vCPUs (AMD EPYC).", "pydefect, finite-size charge corrections, 17 runs: 2 to 3 s each on 4 vCPUs, summing to 36 s.", "Its runs, timed or not, include those on the perfect crystal, and the semilocal search for the defect's structures."]}}